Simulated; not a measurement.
{"formula": "Sr3VBr8", "space_group": "C222", "property": "relaxed structure and formation energy", "method": {"name": "r²SCAN+U+rVV10 (U = 1 eV on V)", "program": "dft", "known_error": "On oxides and halides with a U in our tests, it missed measured formation enthalpies by 0.03 eV per atom and volumes by 2% on average. Its competing phases and elements may have used any of our builds. Put on one zero, their energies agreed within 0.13 meV per atom in nine of ten, but about one magnetic run in fifty ended in another state."}, "notes": ["A learned potential took the relaxation's first steps, and DFT finished it. No distortion of lower symmetry was looked for, except any that an order of spins or orbitals brings, so the crystal may be unstable against one.", "The hull is built from a list of measured and predicted phases of these elements, in the same method. Most of those were relaxed by a learned potential and then loosely by DFT, which in a few left the potential's cell as it was.", "The energies of the metals with a U, and of O₂, F₂ and Cl₂, each have a shift that is fitted to measured formation enthalpies.", "A label such as Sr1 counts that element's sites, in the structure's order.", "Our list of phases has no other structure of this formula, so none was compared.", "In our tests on five chlorides and bromides, the gap in r²SCAN with a U was up to 1.5 eV too narrow.", "r²SCAN+U+rVV10 can choose the wrong magnetic order, or give one to a crystal that really has none."], "caution": "Some of these results are doubtful; see the notes after them.", "structure": {"cell": {"a": 8.471, "b": 12.27, "c": 8.454}, "sites": [["Sr", "2a", 0, 0, 0], ["Sr", "4k", 0.25, 0.25, 0.7429], ["V", "2d", 0, 0, 0.5], ["Br", "4g", 0, 0.2469, 0], ["Br", "4h", 0, 0.2172, 0.5], ["Br", "8l", 0.2288, 0.0024, 0.7229]], "relaxed_in": "r²SCAN+U+rVV10 (U = 1 eV on V)", "before_relaxation": {"source": "a calculated one from the Alexandria database", "space_group": "C222", "cell": {"a": 8.676, "b": 12.795, "c": 8.496}, "sites": [["Sr", "2a", 0, 0, 0], ["Sr", "4k", 0.25, 0.25, 0.7413], ["V", "2d", 0, 0, 0.5], ["Br", "4g", 0, 0.2392, 0], ["Br", "4h", 0, 0.2081, 0.5], ["Br", "8l", 0.2233, 0.0092, 0.7207]]}}, "values": {"formation_energy_eV_per_atom": -2.031, "energy_above_hull_meV_per_atom": 90, "band_gap_eV": 3.18, "gap_is_direct": false, "least_direct_gap_eV": 3.22, "density_g_per_cm3": 3.6, "volume_Å3_per_atom": 36.61, "magnetic_order": "ferromagnetic", "kind_of_order_is_decided_in_this_method": false, "net_moment_μB_per_formula_unit": 3.0, "dimensions_of_bonding": 3, "is_polar": false, "nearest_neighbours_Å": {"V–Br": 2.66, "Sr–Br": 2.98}, "neighbours": {"Sr1": "6 Br (2 at 3.03 and 4 at 3.04 Å) [SrBr₆ octahedron, angles 79 to 101°]", "Sr2": "6 Br (2 at 2.98, 2 at 3.04 and 2 at 3.05 Å) [SrBr₆ octahedron, angles 78 to 98°]", "V": "6 Br (2 at 2.66 and 4 at 2.70 Å) [VBr₆ octahedron]", "Br1": "3 Sr (1 at 3.03 and 2 at 3.04 Å)", "Br2": "1 V at 2.66 Å and 2 Sr at 2.98 Å", "Br3": "1 V at 2.70 Å and 2 Sr at 3.04 and 3.05 Å"}, "lowest_mixture_of_other_formulas": [{"formula": "Sr2VBr6", "space_group": "P2_1/c", "share_of_atoms": 0.75, "formation_energy_eV_per_atom": -2.02, "structure_is_from": "Alexandria"}, {"formula": "SrBr2", "space_group": "P4/n", "share_of_atoms": 0.25, "formation_energy_eV_per_atom": -2.424, "structure_is_from": "the Materials Project"}], "energy_above_that_mixture_meV_per_atom": 90}, "notes_on_the_results": {"notes": ["Another state ties with parallel spins, which are shown by convention.", "Through its 6 Br, Sr1 shares edges with 4 Sr and 2 V. Through its 6 Br, Sr2 shares edges with 2 Sr and 2 V, and corners with 4 Sr (Sr–Br–Sr 164 to 179°). Through its 6 Br, V shares edges with 6 Sr.", "The formation energy is relative to fcc Sr (ferromagnetic in r²SCAN+rVV10, unlike the real metal; the moments lower that metal by about 8 meV per Sr atom), V's fitted energy and solid Br₂.", "The magnetic order is undecided, since the lowest states are too close to rank with confidence. The spins lie 7.5 Å or more apart and hardly couple, so they would be paramagnetic at all but the lowest temperatures.", "The gap depends on the order: in r²SCAN+U+rVV10 and on the same k-points, another state, with opposed spins and no net moment, has a gap that is 0.15 eV wider.", "Occupations of the d shells' natural orbitals, out of 1 for each spin, with U = 1 eV on V: V, majority 0.99 × 3, 0.16 × 2 and minority 0.12 × 2, 0.03 × 3.", "The band gap is indirect, from the zone-boundary point k = (0, 1, 0.5) to a point near k = (0.47, 0, 0.5). Both edges of the gap belong to the majority spin. The least direct gap within one spin lies at a point near k = (0.47, 0, 0.5). Here k is in the reciprocal axes of the conventional cell."]}, "run_times": {"relaxation_and_ground_state": ["The learned potential PET-OMat, first guess at the structure, which DFT may not use (12 atoms): 12 s on 4 vCPUs (AMD EPYC).", "r²SCAN+U+rVV10 single point, 6 runs (12 atoms): from 16 s (3×3×3 k-mesh, light settings) to 55 s (3×3×3 k-mesh, spin-polarised) on 4 vCPUs (Intel Xeon), summing to 3.4 min.", "r²SCAN+U+rVV10 single point, 5 runs (24 atoms, spin-polarised, light settings): from 15 s to 17 s (both of those: 18 k-points) on 16 vCPUs (Intel Xeon), summing to 80 s.", "r²SCAN+U+rVV10 relaxation, 4 runs (spin-polarised): from 26 s (12 atoms, 3×3×3 k-mesh, 6 steps) to 81 s (24 atoms, 64 k-points, 2 steps) on 16 vCPUs (Intel Xeon), summing to 2.8 min.", "r²SCAN+U+rVV10 single point with band energies, 2 runs (12 atoms, 128 k-points, spin-polarised): 28 s (bands at 12 k-points) and 36 s (bands at 32 k-points) on 16 vCPUs (Intel Xeon).", "Together these used 97 vCPU-minutes."]}}